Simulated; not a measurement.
{"material": "Ni2Ge", "space_group": "Pnma (62)", "method": "Plane-wave PAW DFT in our DFT code, on a perfect, fully ordered crystal, which may really be disordered, or stable only at another pressure or temperature. The main method, r²SCAN, relaxed it at 0 K within its space group, and searched its primitive cell for a lower electronic or magnetic state. Its Fermi surface is in r²SCAN, PBEsol, LAK (the meta-GGA of Lebeda, Aschebrock and Kümmel), HSE06 and r²SCAN with spin–orbit coupling, all from that structure and any moments, with no further search. Spin–orbit coupling is left out unless it's named. The interpolated bands were cut into sheets at a row of energies, for a thermal mean at 295 K, and Chambers's formula was summed over the electrons' semiclassical orbits on them, without magnetic breakdown. Except in any section on phonons, the scattering isn't calculated. Every state is assumed to have either the same mean free path λ or the same relaxation time, whose size then cancels from the weak-field Hall coefficient. In r²SCAN with spin–orbit coupling the sheets are the program's coarser ones, since the run with the usual ones failed. The Hall tensors for assumed scattering in r²SCAN with spin–orbit coupling, at 295 K, and any bands' parts of them, come instead from further runs, in which our own code summed the weak-field limit of Chambers's formula over the sheets' triangles, with no orbits. Those sheets were cut at the usual accuracy, though in r²SCAN with spin–orbit coupling without the program's optional refinement.", "definitions": "The Hall tensor R is that of E = (R B) × J, and is negative for electrons. Its mean is a third of its trace. The Hall density is 1/|eR|, from that mean, and counts the carriers only for a single round pocket. ρλ is the resistivity times an equal path, and its mean is that of the mean conductivity. The Hall mobility is the size of the mean R over the mean resistivity, so in an anisotropic metal it mixes directions. It's left out where the anisotropy is extreme, or puts it above the mobility for every choice of axes. The ballistic conductance is per area of the named plane. x lies along a, y in the plane of a and b, and z at right angles to both.", "tests": "Our tests, as shares of a Hall tensor's largest component (or of 0.5e-10 m³/C, if that is more), for assumed scattering: in the main method, finer meshes and sheets moved about 4,000 metals' tensors at 0 K by a median 0.3%, about one in 100 by over 10%, and the worst by 56%. Our own sum over the triangles stands in for the orbits where the usual sheets failed, where ρλ differs over tenfold between directions, or where the tensors at 0 and 295 K lie very far apart. In PBEsol, VASP with BoltzTraP2 repeated 131 cells of up to 8 atoms within a median 2.5% for equal paths and 5% for equal times, though a tenth were over about 20% off, and the worst 73%. The finer settings moved the mean transverse magnetoresistance at 100 T nm by a median 0.3% of itself and up to 20%, where it's over 0.001%. HSE06's k-mesh is twice as coarse as the others', and neither it nor the phonons' meshes were tested.", "lab_check": "Our Hall coefficients missed their lab check, which was fixed beforehand for equal paths. In 15 nonmagnetic compounds at room temperature, two of them silicides and none an aluminide, the main method's differed from the measured ones by a median 59%, with one sign wrong, and 5 of 14 elements' signs were wrong too. For equal times the compounds' differed by 57%, with no sign wrong. With the phonons' own scattering they differed by 39%, with no sign wrong, in the 14 that gave a value. Most of the measurements are of films or were read off figures, and three doubtful ones were left out. Other studies of three of our worst misses, which we looked for only afterwards, differ from those used by up to tenfold and lie nearer to ours, so these figures may overstate our errors up to twofold.", "series": ["The Ge–Ni system: Hall coefficients"], "doubts": ["Some of these results are doubtful; see the notes after them."], "with_the_phonons'_scattering": "Its phonons weren't calculated, so its stability is unchecked too.", "Hall_coefficient_at_295_K_for_assumed_scattering_1e-10_m3_C": {"r²SCAN": {"equal_mean_free_paths": {"field along a": -0.377, "field along b": -1.91, "field along c": -0.065, "mean": -0.782}, "equal_relaxation_times": {"field along a": 0.865, "field along b": -2.62, "field along c": 2.77, "mean": 0.338}}, "PBEsol": {"equal_mean_free_paths": {"field along a": -0.348, "field along b": -1.88, "field along c": -0.06, "mean": -0.764}, "equal_relaxation_times": {"field along a": 0.905, "field along b": -2.61, "field along c": 2.78, "mean": 0.357}}, "LAK": {"equal_mean_free_paths": {"field along a": -0.359, "field along b": -2.03, "field along c": -0.045, "mean": -0.81}, "equal_relaxation_times": {"field along a": 0.833, "field along b": -2.67, "field along c": 2.84, "mean": 0.333}}, "HSE06": {"equal_mean_free_paths": {"field along a": -0.287, "field along b": -2.27, "field along c": -0.584, "mean": -1.05}, "equal_relaxation_times": {"field along a": 0.876, "field along b": -2.84, "field along c": 2.37, "mean": 0.135}}, "r²SCAN with spin–orbit coupling": {"equal_mean_free_paths": {"field along a": -0.385, "field along b": -1.89, "field along c": 0.088, "mean": -0.727}, "equal_relaxation_times": {"field along a": 0.931, "field along b": -2.67, "field along c": 2.82, "mean": 0.36}}}, "its_mean_for_equal_paths": {"sign": "All 5 methods with a value have it negative, though they share that assumption.", "range_across_methods_1e-10_m3_C": 0.323, "as_percent_of_their_mean_size": 39.0, "equal_times_give_the_opposite_sign_in": ["r²SCAN", "PBEsol", "LAK", "HSE06", "r²SCAN with spin–orbit coupling"]}, "by_band_in_r²SCAN_for_equal_paths": {"about": "The bands near the Fermi level, upwards in energy, but for those with next to no part. Two that a screw axis sticks together on a face of the zone count as one.", "bands": [{"percent_of_the_conductivity": 37.1, "part_of_the_mean_Hall_coefficient_1e-10_m3_C": 1.06}, {"percent_of_the_conductivity": 62.4, "part_of_the_mean_Hall_coefficient_1e-10_m3_C": -1.74}, {"percent_of_the_conductivity": 0.4, "part_of_the_mean_Hall_coefficient_1e-10_m3_C": -0.109}]}, "magnetoresistance": {"about": "The rise of the resistivity in a field, in % and to no finer than 0.001, for equal paths. It depends only on the field times the path. A mean is over fields and currents along x, y and z. These values have no lab check.", "transverse_mean": {"r²SCAN": {"100 T nm": 1.2, "1000 T nm": 25.0}, "PBEsol": {"100 T nm": 1.2, "1000 T nm": 26.0}, "LAK": {"100 T nm": 1.1, "1000 T nm": 24.0}, "HSE06": {"100 T nm": 1.2, "1000 T nm": 25.0}, "r²SCAN with spin–orbit coupling": {"100 T nm": 1.7, "1000 T nm": 34.0}}, "longitudinal_mean": {"r²SCAN": {"100 T nm": 0.75, "1000 T nm": 15.0}, "PBEsol": {"100 T nm": 0.77, "1000 T nm": 16.0}, "LAK": {"100 T nm": 0.71, "1000 T nm": 14.0}, "HSE06": {"100 T nm": 0.73, "1000 T nm": 15.0}, "r²SCAN with spin–orbit coupling": {"100 T nm": 0.66, "1000 T nm": 11.0}}, "in_r²SCAN_at_100_T_nm": {"field along x": {"current along x": 0.47, "current along y": 0.84, "current along z": 0.75}, "field along y": {"current along x": 0.87, "current along y": 0.85, "current along z": 2.1}, "field along z": {"current along x": 0.97, "current along y": 1.4, "current along z": 0.93}}}, "Fermi_surface": {"r²SCAN": {"rho_lambda_1e-16_ohm_m2": {"along a": 11.3, "along b": 11.9, "along c": 13.5, "mean": 12.2}, "mean_speed_1e5_m_s": 4.33, "ballistic_conductance_1e15_S_m2": {"(001)": 0.563, "(100)": 0.642, "(010)": 0.61, "(110)": 0.639, "(101)": 0.632, "(011)": 0.604, "(111)": 0.63}}, "PBEsol": {"rho_lambda_1e-16_ohm_m2": {"along a": 11.3, "along b": 11.8, "along c": 13.4, "mean": 12.1}, "mean_speed_1e5_m_s": 4.1, "ballistic_conductance_1e15_S_m2": {"(001)": 0.568, "(100)": 0.645, "(010)": 0.615, "(110)": 0.642, "(101)": 0.632, "(011)": 0.61, "(111)": 0.633}}, "LAK": {"rho_lambda_1e-16_ohm_m2": {"along a": 11.3, "along b": 12.2, "along c": 13.6, "mean": 12.3}, "mean_speed_1e5_m_s": 4.36, "ballistic_conductance_1e15_S_m2": {"(001)": 0.555, "(100)": 0.635, "(010)": 0.599, "(110)": 0.63, "(101)": 0.629, "(011)": 0.594, "(111)": 0.622}}, "HSE06": {"rho_lambda_1e-16_ohm_m2": {"along a": 11.3, "along b": 12.4, "along c": 13.9, "mean": 12.5}, "mean_speed_1e5_m_s": 6.28, "ballistic_conductance_1e15_S_m2": {"(001)": 0.542, "(100)": 0.629, "(010)": 0.59, "(110)": 0.625, "(101)": 0.625, "(011)": 0.582, "(111)": 0.616}}, "r²SCAN with spin–orbit coupling": {"rho_lambda_1e-16_ohm_m2": {"along a": 11.4, "along b": 12.0, "along c": 13.7, "mean": 12.3}, "mean_speed_1e5_m_s": 4.28, "ballistic_conductance_1e15_S_m2": {"(001)": 0.553, "(100)": 0.634, "(010)": 0.602, "(110)": 0.633, "(101)": 0.624, "(011)": 0.599, "(111)": 0.626}}}, "at_0_K": {"Hall_coefficient_1e-10_m3_C": {"r²SCAN": {"equal_mean_free_paths": {"field along a": -0.189, "field along b": -1.81, "field along c": -0.397, "mean": -0.797}, "equal_relaxation_times": {"field along a": 0.846, "field along b": -2.69, "field along c": 2.88, "mean": 0.344}}}, "largest_change_of_a_component_with_finer_meshes_and_sheets_in_r²SCAN": {"equal_mean_free_paths": {"1e-10_m3_C": 0.004, "percent_of_the_largest_component": 0.2}, "equal_relaxation_times": {"1e-10_m3_C": 0.001, "percent_of_the_largest_component": 0.0}}}, "copper_calculated_likewise": {"Hall_coefficient_at_295_K_1e-10_m3_C": {"with_the_phonons'_scattering": {"r²SCAN": -0.399, "PBEsol": -0.389, "RPBE": -0.477}, "equal_mean_free_paths": {"r²SCAN": -0.357, "PBEsol": -0.358, "LAK": -0.35, "HSE06": -0.375}, "equal_relaxation_times": {"r²SCAN": -0.452, "PBEsol": -0.453, "LAK": -0.444, "HSE06": -0.472}}, "transverse_magnetoresistance_at_100_T_nm_percent": {"r²SCAN": 0.027, "PBEsol": 0.027, "LAK": 0.027, "HSE06": 0.028}}, "structure_in_r²SCAN": {"conventional_cell": {"lengths_A": [5.0933, 3.7877, 7.1863], "angles_deg": [90.0, 90.0, 90.0]}, "primitive_vectors_A": [[5.0933, 0.0, 0.0], [0.0, 3.7877, 0.0], [0.0, 0.0, 7.1863]], "fractional_sites": [["Ni", 0.0439, 0.25, 0.2073], ["Ni", 0.4561, 0.75, 0.7073], ["Ni", 0.9561, 0.75, 0.7927], ["Ni", 0.5439, 0.25, 0.2927], ["Ni", 0.1711, 0.25, 0.5603], ["Ni", 0.3289, 0.75, 0.0603], ["Ni", 0.8289, 0.75, 0.4397], ["Ni", 0.6711, 0.25, 0.9397], ["Ge", 0.2122, 0.25, 0.8865], ["Ge", 0.2878, 0.75, 0.3865], ["Ge", 0.7878, 0.75, 0.1135], ["Ge", 0.7122, 0.25, 0.6135]]}, "notes_on_the_results": {"doubts": ["In HSE06 the program warned of a possible lower state, with a gap or unpaired spins, though true metals can get that warning too. None was searched for.", "The mean Hall coefficient's sign depends on the scattering: r²SCAN's for equal paths is the opposite of that for equal times, and so may be wrong."]}, "run_times": ["r²SCAN relaxation of the crystal, with a search for lower electronic states, in our DFT code (12 atoms): 781 s on 32 vCPUs (Intel Xeon).", "r²SCAN Fermi sheets at 295 K, with their orbits in a magnetic field, in our DFT code (12 atoms): 802 s on 16 vCPUs (AMD EPYC).", "r²SCAN Fermi sheets at 0 K, with their orbits in a magnetic field, in our DFT code, 2 runs (12 atoms): 34 to 72 s each on 16 vCPUs (AMD EPYC).", "PBEsol Fermi sheets at 295 K, with their orbits in a magnetic field, in our DFT code (12 atoms): 327 s on 16 vCPUs (AMD EPYC).", "LAK Fermi sheets at 295 K, with their orbits in a magnetic field, in our DFT code (12 atoms): 563 s on 16 vCPUs (AMD EPYC).", "HSE06 Fermi sheets at 295 K, with their orbits in a magnetic field, in our DFT code (12 atoms): 519 s on 16 vCPUs (Intel Xeon).", "r²SCAN with spin–orbit coupling Fermi sheets at 295 K, with their orbits in a magnetic field, in our DFT code, in which at least one calculation stopped for want of memory: 262 s on 16 vCPUs (AMD EPYC).", "r²SCAN with spin–orbit coupling Fermi sheets at 295 K, with their orbits in a magnetic field, in our DFT code (12 atoms): 65 s on 16 vCPUs (AMD EPYC 9R45).", "r²SCAN with spin–orbit coupling Fermi sheets at 295 K, for the sum over their triangles, in our DFT code (12 atoms): 532 s on 16 vCPUs (Intel Xeon)."]}